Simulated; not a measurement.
{"formula": "CaMg6Al", "space_group": "Amm2", "property": "plasma frequency and Fermi velocity", "method": {"name": "r²SCAN", "program": "The DFT code and BoltzTraP2 26.3.1", "known_error": "In our tests on 28 metals, its plasma frequencies missed the measured ones by 13% in the median and were mostly too high, most of all in the magnets Fe and FeSn, at 1.7 and 2.6 times the measured."}, "notes": ["BoltzTraP2 interpolated the bands from 3316 irreducible k-points. The sums over the Fermi surface are at 300 K, without spin–orbit coupling. The plasma frequency is Drude's, unscreened. All electrons are taken to have one mean free path λ, which isn't calculated. Correlations that make electrons heavier are left out."], "caution": "The crystal's structure or ground state is in some doubt; see the notes after the results.", "structure": {"cell": {"a": 5.122, "b": 6.355, "c": 11.589}, "sites": [["Ca", "2a", 0, 0, 0], ["Mg", "2b", 0.5, 0, 0.1663], ["Mg", "2b", 0.5, 0, 0.6471], ["Mg", "4d", 0, 0.2497, 0.7474], ["Mg", "4e", 0.5, 0.2435, 0.4044], ["Al", "2a", 0, 0, 0.4826]], "relaxed_in": "r²SCAN", "starting_structure": "a calculated one from the Alexandria database"}, "values": {"plasma_frequency_eV": 4.98, "rms_fermi_velocity_1e5_m_per_s": 7.23, "resistivity_times_mean_free_path_1e-16_ohm_m2": 15.2, "lowest_plasma_frequency_eV": 4.62, "highest_plasma_frequency_eV": 5.58, "resistivity_times_mean_free_path_along_best_axis_1e-16_ohm_m2": 12.9, "resistivity_times_mean_free_path_along_worst_axis_1e-16_ohm_m2": 17.6}, "ground_state": {"method": "r²SCAN", "program": "dft", "energy_above_hull_meV_per_atom": 106, "magnetic_order": "none"}, "notes_on_the_results": {"notes": ["The plasma frequency is 5.58 eV along c, 4.69 along b and 4.62 along a, with a root mean square of 4.98. On their own k-mesh, these sums have 0.43 states per eV and atom at the Fermi level.", "The resistivity times λ is 12.9 × 10⁻¹⁶ Ω m² along c, 15.9 along b and 17.6 along a, with a harmonic mean of 15.2.", "The remaining notes are on the crystal's structure and ground state.", "Learned potentials relaxed some other structures of this formula and put them higher, and DFT didn't calculate them, so one may still be lower."]}, "run_times": {"this_property": ["r²SCAN single point with band energies (8 atoms, 252 k-points, bands at 80 k-points): 40 s on 4 vCPUs (Intel Xeon).", "r²SCAN single point with band energies, 9 runs (8 atoms, 252 k-points): from 10 s (bands at 320 k-points) to 48 s (bands at 1,658 k-points) on 16 vCPUs, summing to 3.8 min.", "BoltzTraP2, band interpolation and Boltzmann transport, 4 runs (8 atoms): from 8 s (8 bands, 195 irreducible k-points) to 22 s (8 bands, 1,304 irreducible k-points) on 4 vCPUs (AMD EPYC), summing to 54 s.", "BoltzTraP2, band interpolation and Boltzmann transport (8 atoms, 8 bands, 3,316 irreducible k-points): 39 s on 32 vCPUs (AMD EPYC).", "Together these used 88 vCPU-minutes."]}}